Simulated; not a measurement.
{"formula": "PbS", "space_group": "Fm-3m", "property": "point defect", "of": {"defect": "interstitial Fe"}, "method": {"name": "DD-RSH-CAM supercell at one k-point, with the atoms relaxed from where r²SCAN+rVV10 left them after a search in PBEsol, and corrected for its size, with r²SCAN+rVV10's changes of energy in a larger supercell of 128 atoms", "program": "VASP 6.6.1, with our DFT code for the band gap and the permittivities, and pydefect 0.10.1 for the correction", "known_error": "Only four levels of V to Ni in semiconductors were checked, which were 0.5 eV from measured ones on average and up to 1.2; those tests had no larger supercell and no relaxation in the hybrid. This method failed a later check on impurities of many sorts, though it would have passed without the cases in Ge. It missed 6 of 24 measured levels, and we allowed at most a fifth. With each missed one put at a band edge, it was off by 19% of the gap on average, and a guess of mid-gap by 28%. That leaves out 82 more, which it hadn't settled or hadn't been run for. Of the 17 in hosts other than Ge it missed 3, and was off by 14%, against that guess's 25%."}, "notes": ["Charges from +4 to 0 were calculated, in a supercell of 54 atoms whose images lie 12.6 Å apart. There, at one mean-value k-point, away from Γ, VASP relaxed 24 defect structures with PBEsol, and then, with r²SCAN+rVV10, the best at each charge that the defect held. A relaxation stops, often at its first step in the second functional, once it is predicted to gain under 4 meV more in the first or 8 meV in the second, and that gain is counted. One that runs out of steps may have up to 50 meV left. The size correction (after Kumagai and Oba) uses a static permittivity of over 200.", "Only its likeliest places were calculated, so a lower one may have been missed.", "The remaining notes are on the crystal's structure and ground state.", "The ground state's two gaps alone don't show whether spin–orbit coupling has inverted the bands.", "Without spin–orbit coupling, the gap in r²SCAN+rVV10 of a compound of Pb, Bi or Po can be far wider than the real one, as it is in PbTe and Bi₂Te₃.", "With spin–orbit coupling a gap in r²SCAN+rVV10 is usually too narrow, unless the bands are inverted, so it needn't be nearer the real one than the gap without."], "caution": "Some of these results are doubtful; see the notes after them.", "values": {"stable_charges": null, "transition_levels": null}, "structure": {"cell": {"a": 5.941}, "sites": [["Pb", "4a", 0, 0, 0], ["S", "4b", 0.5, 0.5, 0.5]], "relaxed_in": "r²SCAN+rVV10", "starting_structure": "a measured one from the Crystallography Open Database"}, "ground_state": {"method": "r²SCAN+rVV10", "program": "our DFT code", "energy_above_hull_meV_per_atom": 0, "magnetic_order": "none"}, "notes_on_the_results": {"notes": ["VASP then relaxed the perfect cell and six of the defect's structures in DD-RSH-CAM, on the same lattice but without dispersion forces. The perfect cell's atoms hardly moved. The valence-band top is the perfect cell's highest level, moved by r²SCAN's step from its k-point to the true top, and the gap of 0.6 eV is DD-RSH-CAM's by our DFT code. These values leave out spin–orbit coupling, which narrows the ground state's gap by 0.48 eV. DD-RSH-CAM's share of exact exchange falls from 100% at short range to 7% at long range, which is the inverse of the crystal's electronic permittivity, and is half way between at 0.4 Å.", "With r²SCAN+rVV10, VASP also relaxed the states that are stable or nearly so in a larger supercell, of 128 atoms whose images lie 16.8 Å apart, and corrected them likewise. That changed their energies by +0.03 eV at +3, +0.01 eV at +2, +0.08 eV at +1 and +0.19 eV at 0. DD-RSH-CAM wasn't run in that cell, and its energies at those charges are given the same changes.", "Its levels in DD-RSH-CAM aren't settled, since not every run finished soundly.", "Counting from the valence-band top, the study from r²SCAN+rVV10's energies, in HSE06's gap of 0.8 eV, has (+3/+2) at 0.14 eV; (+2/+1) at 0.71 eV; (+1/0) not settled. That puts (+3/+2) 0.67 eV and (+2/+1) 0.09 eV below HSE06's conduction-band bottom.", "These further numbers aren't settled. By DD-RSH-CAM's own states, at +4, +3, +2 and 0, the charge is +2 throughout the gap.", "This defect has settled charges or levels only in r²SCAN+rVV10, so no other functional confirms them.", "Across a series of dopants between the atoms in this crystal, r²SCAN+rVV10 and HSE06 mostly agree on the trend of the levels that both give as values. Among 5 dopants, 10 pairs of those levels have the same charges and lie at least 5% of the gap apart in some functional, and both put 9 of these pairs in the same order. That leaves out any level that one of them doesn't settle, on which they may agree less. DD-RSH-CAM has too few of those levels to be compared."]}, "run_times": {"this_property": ["Our DFT code, r²SCAN DFPT permittivity and Born charges with their ground state (2 atoms, 9×9×9 k-mesh, further k-points of its own for the field's response): 19 s on 4 vCPUs (Intel Xeon 6975P-C).", "Our DFT code, RPA@r²SCAN dielectric matrix at one q-point with its ground state (2 atoms, 2×2×2 k-mesh, 471 empty bands, 150 eV screening cutoff): 3 s on 4 vCPUs (AMD EPYC).", "Our DFT code, DD-RSH-CAM single point (2 atoms, 7×7×7 k-mesh): 9 s on 16 vCPUs (AMD EPYC).", "Our DFT code, DD-RSH-CAM's screened stand-in single point with band energies (2 atoms, 7×7×7 k-mesh, bands at 1 k-point): 12 s on 16 vCPUs (AMD EPYC).", "Our DFT code, r²SCAN single point, 2 runs (2 atoms): 3 s (6×6×6 k-mesh) and 3 s (9×9×9 k-mesh) on 4 vCPUs.", "Our DFT code, r²SCAN single point with band energies, 3 runs (2 atoms): from 2 s (432 k-points, bands at 12 k-points) to 4 s (7×7×7 k-mesh, bands at 4 k-points) on 4 vCPUs (AMD EPYC), summing to 10 s.", "Our DFT code, HSE06 single point with band energies (2 atoms, 7×7×7 k-mesh, bands at 1 k-point): 10 s on 16 vCPUs (AMD EPYC).", "Our DFT code, r²SCAN DFPT Γ-point phonons, permittivity and Born charges with their ground state (2 atoms, 9×9×9 k-mesh, further k-points of its own for the field's response): 24 s on 4 vCPUs (AMD EPYC).", "Our DFT code, r²SCAN DFPT Γ-point phonons with their ground state (2 atoms, 14×14×14 k-mesh): 8 s on 16 vCPUs (AMD EPYC).", "pydefect, finite-size charge corrections, 33 runs: 1 to 3 s each on 4 vCPUs, summing to 74 s.", "Its runs, timed or not, include those on the perfect crystal, and the semilocal search for the defect's structures."]}}